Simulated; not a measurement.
{"formula": "CaHf2Zr3N6", "space_group": "C2/m", "property": "electric field gradients and quadrupole couplings", "method": {"name": "r²SCAN", "program": "dft", "known_error": "In our tests on 74 crystals, 83 quadrupole couplings of various elements lay typically 10% from the measured ones, and within 25% four times in five, though small ones can be far off."}, "notes": ["Spin–orbit coupling is left out, which can move the gradients at and beside Hf. In our tests it moved some heavy elements' by next to nothing, and Bi's in Bi₂Se₃ by over half."], "caution": "Some of these results are doubtful; see the notes after them.", "values": {"sites": null}, "structure": {"cell": {"a": 14.17, "b": 3.24, "c": 6.534, "beta": 103.31}, "sites": [["Ca", "2a", 0, 0, 0], ["Hf", "4i", 0.335, 0, 0.6666], ["Zr", "2c", 0, 0, 0.5], ["Zr", "4i", 0.3362, 0, 0.1693], ["N", "4i", 0.1693, 0, 0.5786], ["N", "4i", 0.1726, 0, 0.0932], ["N", "4i", 0.496, 0, 0.7338]], "relaxed_in": "r²SCAN", "starting_structure": "a calculated one from the Alexandria database"}, "ground_state": {"method": "r²SCAN", "program": "dft", "energy_above_hull_meV_per_atom": 46, "magnetic_order": "none"}, "notes_on_the_results": {"notes": ["The gradients are for atoms at rest. Vzz is the tensor's principal value of largest size, in 10²¹ V/m², and η its asymmetry. C_Q is the size of eQVzz/h, for ¹⁴N, which has spin 1 and Q = +20.44 mb (Stone, IAEA, INDC(NDS)-0833, 2021). A site's number counts its element's sites in the structure's order. None is given as a value, since a gradient at N didn't settle.", "The gradient at N1 didn't settle, since its Vzz of about +0.25 changes by 0.07 on a coarser mesh of k-points.", "At N2, Vzz = −1.09 along its bonds to Ca and Zr and η = 0.08, so ¹⁴N has C_Q = 0.539 MHz and its highest NQR line at 0.414 MHz. A coarser mesh of k-points changes it by 7%.", "At N3, Vzz = +0.60 along its bonds to Hf and Zr and η = 0.22, so ¹⁴N has C_Q = 0.296 MHz and its highest NQR line at 0.239 MHz. A coarser mesh of k-points changes it by 9%.", "By Löwdin's projections, N2's p orbital along the axis of Vzz holds 1.44 electrons, and the two across it 1.42 each on average; N3's p orbital along the axis of Vzz holds 1.42 electrons, and the two across it 1.42 each on average. These counts move charge from anions to cations, so they compare only between sites with like neighbours, and to about 0.03 electron. In our tests an imbalance of under 0.2 electron followed the gradient poorly.", "Vzz at other sites: Ca −0.95, Hf −2.78, Zr1 +8.27, Zr2 −3.50.", "At another element's site that isn't called unsure, a coarser mesh of k-points may change the gradient by up to a quarter, or by 0.04 × 10²¹ V/m² where it is small."]}, "run_times": {"this_property": ["r²SCAN single point with electric field gradients, 2 runs (12 atoms): 12 s (648 k-points) and 30 s (1,440 k-points) on 16 vCPUs.", "r²SCAN single point (12 atoms, 648 k-points): 16 s on 16 vCPUs (AMD EPYC).", "Together these used 15 vCPU-minutes."]}}